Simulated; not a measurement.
{"fragment": "(CH3)2NNH2", "formula": "C2H8N2", "covered_by": "Cl*, 9 in the cell, or 8.0 a nm²", "face": "Mo(110)", "about": "Part of a network of reactions for the thermal atomic layer deposition of Mo on itself. The slab was cut from the crystal at rev-vdW-DF2's lattice (a = 3.149 Å), and is 6.7 Å thick, with its lowest 50% of atoms held. In rev-vdW-DF2's tests of this slab with Cl, CO and an adatom, a finer k-mesh than the energies' moved an energy of adsorption by up to 0.03 eV (1.5%), a wider cell (where the site was the same) by 0.02 eV (0.8%), and more held layers by 0.02 eV (0.9%), where the percentages are of those energies' mean size. ", "method": "Plane-wave PAW DFT in our DFT code. rev-vdW-DF2 made the structures and vibrations, from starts that learned potentials proposed, and r²SCAN+rVV10, optB88-vdW and RPBE are single points on those structures. optB88-vdW is close kin to rev-vdW-DF2, so their agreement shows little. RPBE has no dispersion, so it binds large fragments too weakly, to the slab and to each other. A star marks what is adsorbed. Energies are electronic, with no zero-point energy unless they say so. PET-MAD ran with D3 dispersion. The slab is Mo64, with its lowest 32 atoms held, in a cell of 1.12 nm² by 25 Å, with a dipole correction. Its k-mesh is 2×2 shifted for structures and 3×3 for energies, which are extrapolated from a Gaussian smearing of 0.2 eV. Each energy had a search for lower electronic states. rev-vdW-DF2's also tested for a magnet, and the other methods have spin only where it found one. In a bond or a structure the slab's atoms are marked (s) and the layer's (l), and z is from the slab's highest atom under the layer alone. Atoms count as bonded within 1.22 times the sum of their covalent radii plus 0.1 Å, and hollows of different stacking aren't told apart. Wavenumbers are with the slab held still, so by the reduced mass the stretch of a bond to one of its atoms is too low, by up to about half where that atom is much the lighter. The layer is held still too, so the stretch of a heavy atom's bond to one of its light atoms can be several times too low. The layer's copies are spectators, and whatever the equation names is added to them. Every structure has that same count, which stay whole on the slab but are arranged anew, and its energy is taken against the layer alone, as its own search arranged it, which needn't be the lowest way. What is added can squeeze the spectators into the rest of a small cell, which can cost more than on a wide face at this coverage. Only a metal atom that is added, bare or in a complex, may bond to spectators, and not if one of its ligands is their like. Any other bond to one counts as another species, and so as another step. Whether such a layer would form, or last at a process's temperature, isn't tested here.", "the_layer_alone_in_rev-vdW-DF2": {"copies_by_their_bonds": {"Cl to 3 Mo": 8, "Cl to 4 Mo": 1}}, "known_errors": ["Against 9 binding energies of H, O and small molecules on Ru, Rh and Ir, derived from measurements, the mean absolute error was 0.33 eV (29% of the mean size) in rev-vdW-DF2, 0.49 (43%) in r²SCAN+rVV10, 0.33 (29%) in optB88-vdW and 0.29 (25%) in RPBE. In rev-vdW-DF2, all of them were too strong. RPBE's error is mostly that of NH₃ and two alkanes, which it binds too weakly or not at all. In rev-vdW-DF2, 7 differences between them of over 0.2 eV (0.61 on average) were 25% off, and 100% had the right sign. So rev-vdW-DF2 missed our pass mark (0.2 eV and 25%, with differences under 50% off and 85% right in sign). Trends between faces are barely tested. No measured case had a halogen, a precursor or a large ligand, or was on Mo or a compound.", "That check is of clean faces. Among spectators only two values were checked, water's binding among O on Ru and CO's barrier to burning among O on Rh (with 0.44 of a layer, against the measured 0.5), and the mean absolute error was 0.18 eV (20% of the mean size) in rev-vdW-DF2, 0.33 (37%) in r²SCAN+rVV10, 0.18 (21%) in optB88-vdW and 0.27 (30%) in RPBE. These are too few for a pass.", "A lower arrangement may exist. A fragment that is no step's reactant has seldom had such a start.", "Of 161 random states and tops on covered faces, a search twice as long from another seed found one lower by over 0.1 eV for 29 (18%), by 1.12 eV at most, and only a higher one for 25. It found one for 1 of the 2 that had none.", "In 14 random cases with no spin in the narrower cells, VASP's r²SCAN+rVV10 gave the saddles' heights over their two ends within 0.008 eV of this program's on average (1.0% of their mean size), and 0.04 eV at worst."], "search": "The learned potential PET-MAD relaxed 72 starts, and then 32 changes to the lowest. Another learned potential relaxed the lowest again. DFT relaxed 5 of the proposed structures.", "reaction": "(CH3)2NNH2(g) → (CH3)2NNH2*", "its_energy_eV": {"covered": {"rev-vdW-DF2": -0.46, "r²SCAN+rVV10": -0.47, "optB88-vdW": -0.56, "RPBE": 0.75, "range": "1.31 eV, 234% of their mean size (0.10 eV without RPBE)", "signs": "differ, but only by RPBE's"}, "clean": {"rev-vdW-DF2": -1.78, "r²SCAN+rVV10": -1.97, "optB88-vdW": -1.8, "RPBE": -0.61}}, "rise_from_the_clean_face_eV": {"rev-vdW-DF2": 1.32, "r²SCAN+rVV10": 1.5, "optB88-vdW": 1.24, "RPBE": 1.37, "range": "0.26 eV, 19% of their mean size (0.26 eV without RPBE)", "signs": "agree"}, "in_rev-vdW-DF2": {"bonded": "N to 1 Mo", "bonded_on_the_clean_face": "N to 1 Mo (×2)", "bonds_to_the_slab_Å": {"N10–Mo(s)": [2.37]}, "own_bonds_Å": {"C1–N5": 1.46, "N5–C6": 1.45, "N5–N10": 1.45}, "bader_charge_e": 0.1, "bader_charges_e": {"C1": 0.32, "N5": -0.64, "C6": 0.33, "N10": -0.75}, "work_function_eV": {"the_layer_alone": 4.59, "with_it": 4.04}, "wavenumbers_cm-1": "67 87 99 129 134 203 268 305 387 417 495 582 790 959 1013 1079 1122 1139 1197 1236 1336 1389 1410 1425 1432 1441 1450 1564 2835 2842 2986 2999 3032 3056 3173 3285", "to_the_nearest_spectators_Å": ["H11–Cl(l) 2.42", "H12–Cl(l) 2.61", "H12–Cl(l) 2.71"], "structure_Å": "C1 0.00 0.00 4.42; H2 0.99 -0.38 4.74; H3 -0.47 0.52 5.27; H4 -0.64 -0.85 4.14; N5 0.10 0.94 3.31; C6 0.91 2.09 3.65; H7 0.99 2.75 2.77; H8 0.43 2.64 4.46; H9 1.94 1.80 3.96; N10 0.69 0.26 2.16; H11 0.23 -0.66 2.13; H12 1.69 0.07 2.36; Mo(s) 0.47 0.84 -0.12; Cl(l) -0.95 -2.77 1.91; Cl(l) 4.20 0.17 1.66; Cl(l) 2.40 -2.45 1.64"}, "run_times": ["a search for a fragment's layers with the learned potential PET-MAD (80 atoms): 1,005 s on 16 vCPUs (AMD EPYC).", "anneals by molecular dynamics, and relaxations with a learned potential, and not DFT (73 atoms): 76 s on one shared H100.", "relaxations with a learned potential, and not DFT, 2 runs (73 to 85 atoms): 1 to 2 s each on one shared H100.", "rev-vdW-DF2 relaxation of a slab in our DFT code, 10 runs (73 to 85 atoms): 45 to 373 s each on 16 vCPUs (AMD EPYC, Intel Xeon).", "rev-vdW-DF2 single point on a slab in our DFT code, with a search for lower electronic states, 4 runs (73 to 85 atoms): 20 to 432 s each on 16 vCPUs (AMD EPYC, Intel Xeon).", "a search for a fragment's poses with the learned potential PET-MAD (76 atoms): 251 s on 16 vCPUs (AMD EPYC).", "a search for a fragment's poses among spectators with the learned potential PET-MAD (85 atoms): 343 s on 16 vCPUs (AMD EPYC).", "r²SCAN+rVV10 single point on a slab in our DFT code, with a search for lower electronic states, 2 runs (73 to 85 atoms): 122 to 211 s each on 16 vCPUs (AMD EPYC).", "optB88-vdW single point on a slab in our DFT code, with a search for lower electronic states, 2 runs (73 to 85 atoms): 48 to 58 s each on 16 vCPUs (AMD EPYC).", "RPBE single point on a slab in our DFT code, with a search for lower electronic states, 2 runs (73 to 85 atoms): 36 to 46 s each on 16 vCPUs (AMD EPYC).", "rev-vdW-DF2 force constants of an adsorbate by finite differences in our DFT code, 2 runs (85 atoms): 569 to 2,007 s each on 16 vCPUs (AMD EPYC, Intel Xeon)."]}